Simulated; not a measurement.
{"formula": "Cu4NiSi2S7", "space_group": "P1", "property": "orbital make-up of the electronic states", "method": {"name": "r²SCAN, with Löwdin's projections of the states", "program": "our DFT code", "known_error": "In our tests on 61 crystals, our DFT code and VASP agreed within 0.05 eV on a centre and 1 point on a share nine times in ten, but another choice of orbitals often changes a share by 10 to 60% of itself, and typically moves a centre by 0.1 eV, or by 0.3 for an early metal's d and 0.7 for a metal's p."}, "notes": ["Our DFT code projects the states on free atoms' orbitals, made orthogonal by Löwdin's method, and our own script averages over energy, so counts and shares are approximate.", "A shell's centre is the mean energy of the middle 80% of its filled states, over all its element's atoms, and its marks are the means around their 10% and 90% points. Its count includes its share of the bonds, so a formally empty shell has one too.", "Energies are from the valence-band top, and states are counted down to −12 eV, or −17 for Si 3p and S 3p. A shell may have gaps between its marks, so its centre is a mean and needn't be a level. Weight in a distant band can pull a mark far out, and the centre too.", "The shares of the highest filled and the lowest empty state are means over any states that are degenerate with them. Those within 0.3 eV can differ, since a flatter band nearby can outweigh that state.", "The rest of the states lies in shells that aren't named, such as most elements' outer s, or in no orbital, as between the atoms. Most metals' empty p shells aren't projected on, so their neighbours' counts and shares take in part of that weight.", "The remaining notes are on the crystal's structure and ground state.", "r²SCAN can choose the wrong magnetic order, or give one to a crystal that really has none."], "caution": "The crystal's structure or ground state is in some doubt; see the notes after the results.", "values": {"filled_shells": {"Cu 3d": {"electrons_per_atom": 9.7, "centre_eV": -2.05, "lower_mark_eV": -4.1, "upper_mark_eV": -0.9}, "Ni 3d": {"electrons_per_atom": 8.5, "centre_eV": -2.79, "lower_mark_eV": -5.0, "upper_mark_eV": -1.2}, "Si 3p": {"electrons_per_atom": 2.2, "centre_eV": null, "lower_mark_eV": null, "upper_mark_eV": -2.6}, "S 3p": {"electrons_per_atom": 4.8, "centre_eV": -4.54, "lower_mark_eV": -7.1, "upper_mark_eV": -1.1}}, "shares_within_0.3_eV_of_the_valence_band_top_percent": {"Cu 3d": 44, "S 3p": 43, "Ni 3d": 7, "Si 3p": 1, "the rest": 4}, "shares_within_0.3_eV_of_the_conduction_band_bottom_percent": {"Ni 3d": 58, "S 3p": 22, "Cu 3d": 10, "Si 3p": 2, "the rest": 7}, "shares_of_the_highest_filled_state_percent": {"S 3p": 45, "Cu 3d": 40, "Ni 3d": 9, "Si 3p": 1, "the rest": 4}, "shares_of_the_lowest_empty_state_percent": {"Ni 3d": 65, "S 3p": 18, "Cu 3d": 8, "Si 3p": 3, "the rest": 7}}, "structure": {"cell": {"a": 5.259, "b": 6.297, "c": 8.149, "alpha": 97.34, "beta": 91.12, "gamma": 114.22}, "sites": [["Cu", "1a", 0, 0, 0], ["Cu", "1a", 0.13, 0.2935, 0.4271], ["Cu", "1a", 0.4179, 0.8525, 0.2955], ["Cu", "1a", 0.5774, 0.1567, 0.7214], ["Ni", "1a", 0.3073, 0.6054, 0.8704], ["Si", "1a", 0.7184, 0.4239, 0.1436], ["Si", "1a", 0.8825, 0.7225, 0.5755], ["S", "1a", 0.0859, 0.7016, 0.0808], ["S", "1a", 0.2361, 0.0014, 0.507], ["S", "1a", 0.4003, 0.3008, 0.9424], ["S", "1a", 0.5589, 0.5693, 0.3618], ["S", "1a", 0.6937, 0.8561, 0.7685], ["S", "1a", 0.8019, 0.1437, 0.2093], ["S", "1a", 0.9748, 0.4462, 0.6494]], "relaxed_in": "r²SCAN", "starting_structure": "a measured one from the Crystallography Open Database"}, "ground_state": {"method": "r²SCAN", "program": "our DFT code", "energy_above_hull_meV_per_atom": 4, "magnetic_order": "antiferromagnetic"}, "notes_on_the_results": {"notes": ["Part of Si 3p lies far down, among the s bands, which pull its lower mark down to −14.5 eV, and can pull its centre too, which comes out at −7.96 eV, so neither is given as a value.", "The remaining notes are on the crystal's structure and ground state.", "The crystal's relaxation began in space group C2 with 14 atoms in the primitive cell, and didn't keep that symmetry.", "Calculated moments can open a gap as narrow as this crystal's in one that is really a metal, as r²SCAN's do in TaSe₂, though a real gap may also be wider."]}, "run_times": {"this_property": ["Our DFT code, r²SCAN single point with density of states (28 atoms, 80 k-points, 441-point k-mesh for the density of states, spin-polarised): 7.5 min on 16 vCPUs (AMD EPYC)."]}}